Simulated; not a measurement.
{"formula": "V3Mo2Fe", "space_group": "P4/mmm", "property": "Bader charges", "method": {"name": "r²SCAN, with Bader's analysis of the density", "program": "our DFT code", "known_error": "In our tests on over 100 crystals, our DFT code's and VASP's mean charges of an element differed by 0.01 e in the median, and by about 0.3 e at most, in perchlorates, where our DFT code's match a calculation with all the electrons."}, "notes": ["A Bader charge is not an oxidation state: in a salt it's usually smaller, and in an alloy it also counts how the atoms share the space.", "Our own script averages the atoms' charges, and gives any maximum of the density on a bond between two like atoms of a non-metal or metalloid to those atoms.", "Electrons between the atoms, as in an electride, count as an atom's unless the density has a maximum there.", "The remaining notes are on the crystal's structure and ground state.", "r²SCAN puts the magnetic metals Cr, Fe and Co too low in energy beside many of their compounds, so one that has been made can seem unstable, most of all where that element is among its competing phases.", "r²SCAN can give a metal moments that are too large, or that the real one lacks, and can choose the wrong order."], "values": {"mean_charges_e": {"V": 0.69, "Mo": -0.66, "Fe": -0.75}, "mean_basin_volumes_Å3": {"V": 10.8, "Mo": 17.7, "Fe": 15.2}}, "structure": {"cell": {"a": 3.038, "c": 8.992}, "sites": [["V", "1a", 0, 0, 0], ["V", "2g", 0, 0, 0.3388], ["Mo", "2h", 0.5, 0.5, 0.1713], ["Fe", "1d", 0.5, 0.5, 0.5]], "relaxed_in": "r²SCAN", "starting_structure": "a calculated one from the Alexandria database"}, "ground_state": {"method": "r²SCAN", "program": "our DFT code", "energy_above_hull_meV_per_atom": 27, "magnetic_order": "antiferromagnetic"}, "run_times": {"this_property": ["Our DFT code, r²SCAN single point with Bader charges (12 atoms, 512 k-points, spin-polarised): 35 s on 16 vCPUs (AMD EPYC)."]}}